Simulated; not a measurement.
{"material": "amorphous SiO₂/largely crystalline HfO₂ with an oxide layer of 75% Mg and 25% Sr", "family": "dipole layers between amorphous silica and largely crystalline hafnia", "design": {"dopant": "Sr", "codopant": "Mg", "share": 75}, "added_cations_1e14_per_cm2": {"Mg": 5.44, "Sr": 1.81}, "method": "Learned potentials made this structure. NEP89 quenched the two films, and PET-MAD relaxed them, and then, with every mass set to 25 u, melted the middle of the stack at 5000 K, held it at 3200 K for 4.5 ps, cooled it to 1400 K in 9 ps and then to 100 K, and relaxed it. r²SCAN at 500 eV (PAW, Γ point, dipole correction) then relaxed it for up to 12 steps, towards 0.12 eV/Å. Atoms tagged 0 stayed where the potentials put them, and those tagged 2 moved as one body. The undoped stacks' and crystalline oxides' values were calculated beforehand in the DFT code, with the same PAW files. A threshold shift is the vacuum step of a blank, which is the same stack with a layer of HfO₂, less this stack's.", "check_against_measurements": "This method missed its check: for six elements, differences between mean shifts were 0.32 V off, where 0.25 was allowed and predicting no change gives 0.44. That supports a large change's direction, and not its size. The other quantities are unchecked. Measured with Sr alone, in other stacks: the most negative of five caps of unknown dose (Kirsch et al., Applied Physics Letters, 2008), whose shifts were 0.25 to 0.6 V in size (Sivasubramani et al., VLSI Symposium 2007).", "limits": "There is no silicon channel, gate metal or fixed charge, and the layer was put at the interface by hand. The potentials have no explicit long-range electrostatics. PET-MAD's energies favour large dipoles more than r²SCAN's do, so it probably exaggerates differences between layers. The slab's free faces can set its gap. The melt's height is fixed by an assumed volume for each oxide, which the added thickness mostly repeats.", "note": "This is one small glass. Its step scatters from glass to glass by 0.6 to 1.2 V, depending on the layer, so only the mean of many is a prediction. A state's shares are as the DFT code divides it among the atoms, and another division would give other shares.", "zero_of_the_shifts": "The blank only adds HfO₂ to HfO₂, which should shift nothing, yet its vacuum step lies 0.26 ± 0.05 V from that of the stack with no layer, for an unknown cause. So the zero of these shifts is unsure by about that much, and those from the blank were mostly more negative than the measured ones.", "threshold_shift_of_all_cells_V": {"mean": -0.595, "standard_error": 0.08, "cells": 128, "mean_from_the_stack_with_no_layer": -0.33}, "r2SCAN": {"vacuum_step_hafnia_less_silica_eV": 0.974, "slab_gap_eV": 3.19, "highest_filled_state_shares": {"O": 0.95, "Si": 0.0, "Hf": 0.05, "Sr": 0.0, "Mg": 0.0}, "lowest_empty_state_shares": {"O": 0.63, "Si": 0.25, "Hf": 0.0, "Sr": 0.0, "Mg": 0.12}, "threshold_shift_V": -2.391, "largest_force_left_eV_per_angstrom": 0.077, "dopants": {"Mg": {"effective_coordination_number": 3.57, "oxygen_bond_angstrom": 1.973, "share_of_its_oxygens_on_Si": 0.89, "share_of_its_oxygens_on_Hf": 0.17}, "Sr": {"effective_coordination_number": 5.46, "oxygen_bond_angstrom": 2.55, "share_of_its_oxygens_on_Si": 0.58, "share_of_its_oxygens_on_Hf": 0.58}}, "Si_O_Si_bridges": 41, "oxygens_on_one_Si": 14, "O_O_bonds": 0}, "structure_from_the_learned_potentials": {"cell_angstrom": [10.5, 10.5, 29.0], "elements": "O O O O O O Si O O O O O Si Si O O Si O O Si O O Si Si O O O Si O Si Si O O O O O Si O O O Si O O Si Si Si O Si Si Si Si Si O O Si Si O O O O O Si O O Si O O O O O O O Hf O Hf Hf O Hf Hf Hf O Hf O O O O O O O Hf Hf O Hf Hf O O O O Hf O O O Hf O O O O Hf O O O O O Hf O O O Hf Hf Hf O Hf O O O Hf Hf O O O O O O O O O O Hf Hf O O O Hf O O Sr Sr Mg O O Mg O O O Mg Mg O O Mg Mg", "tags": "1101110100001111010000111111010101100110101000101111100111111001100000012111212122221221212121112122112121121112211121111222212211221222212111221111111111111111", "positions_angstrom": [[0.897, 10.115, 10.546], [2.624, 2.78, 14.347], [5.738, 10.232, 6.59], [4.077, 4.687, 13.726], [6.802, 4.895, 13.323], [6.507, 0.364, 11.207], [6.43, 6.566, 7.818], [0.996, 4.399, 11.156], [1.25, 0.537, 7.703], [0.655, 1.933, 5.583], [3.642, 8.702, 7.028], [6.142, 5.999, 9.34], [4.039, 3.0, 13.43], [5.21, 6.947, 10.312], [10.04, 1.486, 9.485], [4.755, 9.464, 12.828], [0.728, 7.141, 8.219], [2.356, 2.091, 9.613], [9.621, 7.134, 5.672], [8.644, 1.46, 8.557], [10.139, 5.967, 7.977], [3.02, 0.403, 5.91], [5.331, 5.651, 13.203], [1.571, 1.579, 13.946], [6.714, 8.75, 15.364], [3.616, 2.827, 11.921], [8.211, 2.657, 14.059], [9.098, 8.78, 12.946], [0.461, 9.756, 5.477], [6.9, 10.051, 16.2], [0.999, 1.764, 8.74], [4.898, 6.041, 11.637], [2.16, 6.698, 7.567], [1.059, 7.485, 9.771], [5.05, 2.183, 9.886], [4.944, 6.432, 7.104], [1.363, 0.512, 6.087], [7.643, 2.247, 9.541], [0.574, 2.262, 12.716], [7.773, 0.113, 8.331], [3.778, 1.199, 9.79], [8.379, 9.39, 6.161], [9.085, 4.04, 12.082], [7.14, 9.61, 7.218], [4.124, 10.233, 6.968], [3.674, 7.267, 7.739], [5.258, 2.296, 14.064], [10.28, 2.947, 6.568], [0.949, 8.585, 10.974], [6.157, 9.417, 11.893], [3.235, 9.852, 12.269], [6.476, 1.889, 10.619], [7.466, 8.801, 12.602], [0.056, 8.493, 7.624], [9.87, 8.713, 6.171], [7.725, 3.592, 12.864], [2.456, 0.328, 13.318], [2.322, 8.527, 11.968], [3.668, 7.173, 17.73], [6.726, 2.93, 11.783], [0.514, 4.786, 13.792], [9.252, 5.818, 6.62], [8.962, 2.128, 7.106], [5.85, 8.36, 10.708], [0.174, 3.986, 12.442], [9.746, 4.379, 5.976], [3.961, 7.389, 9.334], [6.796, 8.162, 7.881], [7.65, 5.815, 7.026], [4.055, 0.388, 8.461], [0.745, 3.134, 7.883], [3.611, 0.131, 10.928], [5.156, 6.74, 21.992], [5.12, 4.313, 19.744], [4.993, 0.567, 18.208], [8.645, 5.765, 17.93], [5.156, 2.856, 23.466], [6.95, 8.34, 19.408], [3.406, 4.152, 23.096], [1.602, 0.523, 18.225], [1.656, 2.857, 23.468], [6.907, 9.403, 23.093], [10.406, 0.373, 21.707], [6.906, 2.902, 21.511], [6.866, 1.746, 18.024], [5.158, 8.108, 23.464], [5.156, 0.048, 23.518], [3.36, 1.813, 17.907], [3.404, 2.901, 21.511], [1.603, 5.77, 17.951], [3.406, 9.403, 23.093], [1.666, 9.564, 19.64], [6.904, 4.152, 23.096], [10.387, 3.242, 19.357], [5.146, 9.518, 19.513], [1.647, 4.304, 19.559], [3.406, 0.374, 21.704], [8.2, 0.52, 16.041], [8.654, 6.738, 21.994], [10.41, 8.153, 21.507], [10.424, 9.84, 17.845], [8.669, 1.788, 19.876], [10.406, 9.4, 23.095], [1.65, 1.759, 19.849], [3.407, 5.625, 21.706], [8.537, 5.802, 15.935], [5.098, 1.789, 19.872], [1.656, 6.738, 21.991], [10.394, 1.82, 17.926], [8.597, 4.292, 19.461], [7.052, 9.711, 17.811], [8.656, 8.107, 23.464], [8.656, 0.049, 23.523], [6.872, 3.186, 19.423], [6.82, 6.998, 17.904], [10.43, 4.58, 17.761], [10.407, 2.9, 21.514], [8.759, 0.54, 18.25], [10.397, 8.392, 19.356], [3.36, 3.219, 19.386], [3.29, 9.817, 17.707], [5.157, 1.489, 21.993], [3.407, 8.152, 21.509], [1.656, 5.298, 23.519], [5.156, 5.298, 23.52], [5.141, 5.742, 18.301], [1.656, 1.488, 21.995], [8.657, 2.858, 23.468], [6.69, 4.466, 17.729], [3.449, 4.622, 17.784], [8.652, 5.298, 23.522], [6.905, 5.624, 21.706], [1.713, 7.025, 19.7], [6.91, 8.153, 21.508], [1.656, 8.107, 23.462], [6.908, 0.376, 21.705], [1.657, 0.048, 23.521], [3.389, 8.406, 19.329], [10.405, 4.152, 23.097], [5.47, 0.344, 16.192], [5.145, 7.018, 19.896], [8.629, 7.018, 19.812], [8.658, 1.49, 21.996], [10.404, 5.625, 21.708], [10.073, 8.194, 11.762], [4.238, 8.52, 15.573], [6.624, 2.841, 15.848], [9.321, 1.114, 14.586], [0.676, 1.155, 15.154], [5.465, 6.823, 14.245], [10.267, 6.244, 15.088], [8.67, 9.552, 19.659], [10.325, 7.077, 17.847], [9.241, 7.756, 14.173], [10.305, 0.788, 11.539], [7.441, 7.057, 14.871], [1.604, 6.068, 15.933], [9.466, 10.371, 13.048], [2.665, 3.825, 10.704], [2.225, 4.729, 14.754]]}, "structure_after_r2SCAN": {"cell_angstrom": [10.5, 10.5, 29.0], "elements": "O O O O O O Si O O O O O Si Si O O Si O O Si O O Si Si O O O Si O Si Si O O O O O Si O O O Si O O Si Si Si O Si Si Si Si Si O O Si Si O O O O O Si O O Si O O O O O O O Hf O Hf Hf O Hf Hf Hf O Hf O O O O O O O Hf Hf O Hf Hf O O O O Hf O O O Hf O O O O Hf O O O O O Hf O O O Hf Hf Hf O Hf O O O Hf Hf O O O O O O O O O O Hf Hf O O O Hf O O Sr Sr Mg O O Mg O O O Mg Mg O O Mg Mg", "tags": "1101110100001111010000111111010101100110101000101111100111111001100000012111212122221221212121112122112121121112211121111222212211221222212111221111111111111111", "positions_angstrom": [[0.843, 10.154, 10.537], [2.601, 2.878, 14.423], [5.738, 10.232, 6.59], [4.001, 4.843, 13.748], [6.764, 4.982, 13.228], [6.443, 0.404, 11.138], [6.43, 6.566, 7.818], [1.084, 4.482, 11.231], [1.25, 0.537, 7.703], [0.655, 1.933, 5.583], [3.642, 8.702, 7.028], [6.142, 5.999, 9.34], [4.071, 3.139, 13.608], [5.208, 6.962, 10.314], [10.033, 1.506, 9.472], [4.727, 9.537, 12.782], [0.728, 7.141, 8.219], [2.35, 2.124, 9.614], [9.621, 7.134, 5.672], [8.644, 1.46, 8.557], [10.139, 5.967, 7.977], [3.02, 0.403, 5.91], [5.298, 5.759, 13.229], [1.561, 1.679, 13.976], [6.583, 9.142, 15.205], [3.734, 2.798, 12.09], [8.311, 2.833, 13.96], [9.059, 8.856, 12.956], [0.461, 9.756, 5.477], [6.631, 10.418, 16.114], [0.999, 1.764, 8.74], [4.867, 6.104, 11.646], [2.16, 6.698, 7.567], [1.028, 7.524, 9.77], [5.006, 2.25, 9.872], [4.944, 6.432, 7.104], [1.363, 0.512, 6.087], [7.608, 2.263, 9.489], [0.598, 2.339, 12.707], [7.773, 0.113, 8.331], [3.767, 1.223, 9.773], [8.379, 9.39, 6.161], [9.091, 4.151, 11.947], [7.14, 9.61, 7.218], [4.124, 10.233, 6.968], [3.674, 7.267, 7.739], [5.335, 2.635, 14.341], [10.28, 2.947, 6.568], [0.917, 8.624, 10.985], [6.122, 9.463, 11.856], [3.197, 9.926, 12.274], [6.447, 1.937, 10.59], [7.456, 8.883, 12.527], [0.056, 8.493, 7.624], [9.87, 8.713, 6.171], [7.739, 3.714, 12.768], [2.431, 0.399, 13.344], [2.288, 8.597, 11.974], [3.31, 7.564, 17.692], [6.74, 2.952, 11.755], [0.399, 4.814, 13.842], [9.252, 5.818, 6.62], [8.962, 2.128, 7.106], [5.834, 8.39, 10.674], [0.154, 4.065, 12.446], [9.746, 4.379, 5.976], [3.961, 7.389, 9.334], [6.796, 8.162, 7.881], [7.65, 5.815, 7.026], [4.055, 0.388, 8.461], [0.745, 3.134, 7.883], [3.539, 0.178, 10.91], [4.782, 7.183, 21.938], [4.753, 4.729, 19.724], [4.596, 1.007, 18.072], [8.301, 6.147, 17.971], [4.781, 3.299, 23.412], [6.592, 8.76, 19.337], [3.032, 4.595, 23.042], [1.228, 0.921, 18.142], [1.282, 3.3, 23.414], [6.533, 9.846, 23.039], [10.032, 0.816, 21.653], [6.532, 3.345, 21.457], [6.496, 2.141, 17.92], [4.784, 8.551, 23.41], [4.782, 0.492, 23.464], [2.968, 2.229, 17.822], [3.03, 3.344, 21.457], [1.26, 6.158, 17.948], [3.032, 9.846, 23.039], [1.3, 9.991, 19.58], [6.53, 4.595, 23.042], [10.036, 3.626, 19.312], [4.811, 9.952, 19.354], [1.294, 4.724, 19.514], [3.032, 0.817, 21.65], [7.898, 0.944, 15.982], [8.28, 7.182, 21.94], [10.035, 8.596, 21.453], [10.049, 10.231, 17.79], [8.288, 2.209, 19.812], [10.032, 9.843, 23.041], [1.268, 2.184, 19.773], [3.033, 6.068, 21.652], [8.222, 5.951, 15.93], [4.728, 2.206, 19.784], [1.282, 7.181, 21.937], [10.011, 2.229, 17.84], [8.244, 4.694, 19.441], [6.843, 10.039, 17.702], [8.282, 8.55, 23.41], [8.282, 0.492, 23.469], [6.492, 3.562, 19.375], [6.452, 7.406, 17.807], [10.072, 4.963, 17.73], [10.033, 3.343, 21.46], [8.392, 0.924, 18.223], [10.043, 8.808, 19.305], [3.002, 3.617, 19.337], [2.901, 10.215, 17.631], [4.783, 1.932, 21.939], [3.033, 8.595, 21.455], [1.282, 5.741, 23.465], [4.782, 5.741, 23.466], [4.786, 6.135, 18.288], [1.282, 1.932, 21.941], [8.283, 3.301, 23.414], [6.357, 4.88, 17.747], [3.114, 5.002, 17.739], [8.278, 5.741, 23.468], [6.53, 6.068, 21.652], [1.36, 7.457, 19.651], [6.536, 8.596, 21.454], [1.282, 8.55, 23.408], [6.534, 0.82, 21.651], [1.283, 0.491, 23.467], [3.028, 8.836, 19.274], [10.031, 4.595, 23.043], [5.111, 0.502, 16.144], [4.79, 7.46, 19.836], [8.258, 7.434, 19.74], [8.284, 1.933, 21.942], [10.03, 6.068, 21.654], [10.055, 8.241, 11.796], [4.051, 8.785, 15.611], [6.932, 3.491, 15.839], [9.242, 1.219, 14.62], [0.629, 1.258, 15.167], [5.434, 6.954, 14.249], [10.027, 6.286, 15.114], [8.313, 9.97, 19.652], [9.986, 7.461, 17.799], [9.134, 7.866, 14.206], [10.304, 0.845, 11.586], [7.289, 7.391, 14.961], [1.347, 6.272, 15.914], [9.442, 10.443, 13.077], [2.732, 3.776, 10.891], [2.102, 4.863, 14.874]]}, "run_times": ["melt and quench of 2 cells with the learned potential PET-MAD, 64 runs (160 atoms): 2,382 to 5,599 s each on 4 vCPUs (AMD EPYC, Intel Xeon).", "r²SCAN relaxation, 128 runs (160 atoms): 110 to 929 s each on 16 vCPUs (AMD EPYC, Intel Xeon).", "HSE06 single point, 4 runs (160 atoms): 426 to 671 s each on 16 vCPUs (AMD EPYC)."]}